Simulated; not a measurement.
{"formula": "Ag5CuF8", "space_group": "R3m", "property": "magnetic moments under pressure", "method": {"name": "r²SCAN, from cells of slightly less and more volume with the shape and atoms relaxed, at 0 K", "program": "dft", "known_error": "In our tests of r²SCAN on three strongly magnetic metals, the net moment's fall with pressure was within 12% of the measured one in two of them, but three times too small in YFe₂, and in 29 crystals whose d ln m/d ln V was 1 or more, another meta-GGA found no magnetic order in half, and typically differed by a factor of two in the rest."}, "notes": ["The remaining notes are on the crystal's structure and ground state.", "Without a U, r²SCAN can turn an insulating oxide or halide with moments into a metal.", "r²SCAN can give a metal moments that are too large, or that the real one lacks, and can choose the wrong order."], "caution": "Some of these results are doubtful; see the notes after them.", "values": {"log_moment_slope_with_log_volume": 0.08, "hydrostatic_bulk_modulus_GPa": 54.1}, "structure": {"cell": {"a": 6.462, "c": 17.648}, "sites": [["Ag", "3a", 0, 0, 0], ["Ag", "3a", 0, 0, 0.3401], ["Ag", "9b", 0.1505, 0.8495, 0.8165], ["Cu", "3a", 0, 0, 0.6032], ["F", "3a", 0, 0, 0.2184], ["F", "3a", 0, 0, 0.7069], ["F", "9b", 0.1669, 0.8331, 0.5746], ["F", "9b", 0.1726, 0.8274, 0.0832]], "relaxed_in": "r²SCAN", "starting_structure": "a calculated one from the Alexandria database"}, "ground_state": {"method": "r²SCAN", "program": "dft", "energy_above_hull_meV_per_atom": 135, "magnetic_order": "antiferromagnetic"}, "notes_on_the_results": {"notes": ["With 2% less and more volume (steps of 0.02 in ln V), and the shape and atoms relaxed, in the same magnetic order, the pressure changes by +1.15 and −1.01 GPa, which is a bulk modulus of 54.1 GPa. Each 1% of volume changes a by 0.50% and c by −0.01%.", "The integral of the spin density's size, which is 0.14 μB per atom, changes by −0.12% when squeezed and by +0.20% when stretched, so d ln m/d ln V is 0.08.", "A small strain leads to a lower energy, so the structure may be unstable, and these results are for it with its symmetry kept.", "The remaining notes are on the crystal's structure and ground state.", "The crystal's relaxation began in space group F-43m with 14 atoms in the primitive cell, and didn't keep that symmetry.", "Another structure of this formula, one from Alexandria in space group I-4, lies 111 meV per atom below the crystal.", "Against the structure on which the magnetic orders were first compared, the lowest one's relaxation strains the crystal by up to 6.6% and shifts atoms by up to 0.35 Å.", "The Cu ions lie on a symmetry axis and, by a rough count from the net moment, may have their d level partly filled. Uniform strains that split it led to no clearly lower state, but no run started from a Jahn–Teller distortion that alternates from ion to ion. So r²SCAN could have missed a gap that needs such a distortion, or an order of the orbitals or charges."]}, "run_times": {"this_property": ["r²SCAN relaxation in a fixed cell, 7 runs (28 atoms, 256 k-points, spin-polarised): from 69 s (2 steps) to 3.4 min (5 steps) on 16 vCPUs, summing to 15 min."]}}